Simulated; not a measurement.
{"formula": "YbMn4Cm3O12", "space_group": "Pm", "property": "magnetic ground state among collinear orders", "method": {"name": "r²SCAN+U (U = 1.7 eV on Mn)", "program": "dft", "known_error": "On oxides and halides with a U in our tests, it told rightly whether a magnet has a net moment or is an antiferromagnet in 158 of 184, missed measured ordered moments by 0.3 μB on average, and gave an order to 10 of 11 that really have none."}, "notes": ["The moments are spins alone, and a site's is that within a sphere whose radius is about 0.4 of its atom's shortest bond.", "A label such as Mn1 counts that element's sites, in the structure's order.", "Nearly all the compounds of Cm from which the hull is built are copies of like elements' compounds, so a missing competing phase is likelier than usual.", "r²SCAN binds trivalent Yb too weakly, by about 0.6 eV for each Yb atom beyond its usual error, and divalent YbCl₂ by 0.4, in our tests against measurement. It also puts Yb's filled 4f levels too high, which narrows the gap of a compound of divalent Yb or closes it."], "caution": "Some of these results are doubtful; see the notes after them.", "values": {"magnetic_order": "ferrimagnetic", "kind_of_order_is_decided_in_this_method": false, "net_moment_μB_per_formula_unit": 6.0, "magnetisation_T": 0.3, "site_moments_μB": {"Yb": 0.78, "Mn1": -3.34, "Mn2": -3.33, "Cm1": 6.37, "Cm2": 6.37, "Cm3": 6.37}, "spin_polarisation_at_fermi_level_percent": -100, "whole_band_gap_of_the_insulating_spin_eV": 3.23, "list_of_orders": [{"order": "the ground state's order (spins opposed in all of the Cm1–Mn2 pairs at 3.11 Å, all of the Cm3–Mn2 pairs at 3.11 Å, all of the Cm2–Mn1 pairs at 3.13 Å, none of the Mn2–Mn2 pairs at 3.71 Å, none of the Mn1–Mn1 pairs at 3.74 Å and none at 3.78 Å)", "energy_meV_per_magnetic_atom": -8.2}, {"order": "spins opposed in all of the Cm1–Mn2 pairs at 3.11 Å, none of the Cm3–Mn2 pairs at 3.11 Å, all of the Cm2–Mn1 pairs at 3.13 Å, none of the Mn2–Mn2 pairs at 3.71 Å, none of the Mn1–Mn1 pairs at 3.74 Å and none at 3.78 Å", "energy_meV_per_magnetic_atom": -2.5}, {"order": "spins opposed in all of the Cm1–Mn2 pairs at 3.11 Å, all of the Cm3–Mn2 pairs at 3.11 Å, none of the Cm2–Mn1 pairs at 3.13 Å, none of the Mn2–Mn2 pairs at 3.71 Å, none of the Mn1–Mn1 pairs at 3.74 Å and none at 3.78 Å", "energy_meV_per_magnetic_atom": -1.9}, {"order": "spins opposed in none of the Cm1–Mn2 pairs at 3.11 Å, all of the Cm3–Mn2 pairs at 3.11 Å, all of the Cm2–Mn1 pairs at 3.13 Å, none of the Mn2–Mn2 pairs at 3.71 Å, none of the Mn1–Mn1 pairs at 3.74 Å and none at 3.78 Å", "energy_meV_per_magnetic_atom": 0}, {"order": "Mn and Cm opposed to Yb", "energy_meV_per_magnetic_atom": 19.3}, {"order": "spins opposed in half of the Cm1–Mn2 pairs at 3.11 Å, half of the Cm3–Mn2 pairs at 3.11 Å, half of the Cm2–Mn1 pairs at 3.13 Å, all of the Mn2–Mn2 pairs at 3.71 Å, all of the Mn1–Mn1 pairs at 3.74 Å and all at 3.78 Å", "energy_meV_per_magnetic_atom": 50}]}, "structure": {"cell": {"a": 5.353, "b": 7.516, "c": 5.816, "beta": 89.93}, "sites": [["Yb", "1a", -0.0082, 0, -0.0253], ["Mn", "2c", 0.0121, 0.2483, 0.5552], ["Mn", "2c", 0.5104, 0.2465, 0.0524], ["Cm", "1a", 0.5275, 0, 0.4782], ["Cm", "1b", 0.0274, 0.5, 0.1268], ["Cm", "1b", 0.494, 0.5, 0.6301], ["O", "1a", 0.1088, 0, 0.5911], ["O", "1a", 0.3968, 0, 0.0814], ["O", "1b", 0.6055, 0.5, 0.0319], ["O", "1b", 0.9144, 0.5, 0.527], ["O", "2c", 0.2203, 0.2972, 0.8701], ["O", "2c", 0.304, 0.297, 0.3728], ["O", "2c", 0.723, 0.1999, 0.7403], ["O", "2c", 0.8062, 0.194, 0.2284]], "relaxed_in": "r²SCAN+U (U = 1.7 eV on Mn)", "starting_structure": "a guess, made by putting other elements into another crystal's structure, with its cell estimated from like compounds, by learned potentials and a fit to DFT's volumes"}, "ground_state": {"method": "r²SCAN+U", "program": "dft", "energy_above_hull_meV_per_atom": 11}, "notes_on_the_results": {"notes": ["By their coarse meshes of k-points, the list's energies can be several meV off.", "The polarisation is averaged over about 0.1 eV, and is negative since it favours the minority spin.", "Mn and Cm spins are opposed in all of the Cm1–Mn2 pairs at 3.09 Å and in all of the Cm3–Mn2 pairs at 3.11 Å. The pairs of Mn and Cm spins that O bridges at over 140° are Mn–O–Mn at 3.71 to 3.97 Å (142 to 149°), all parallel; and Cm–O–Cm at 5.05 Å (152 to 155°), all parallel.", "This is the lowest state found from 52 collinear starts. The list's distances and energies, per Yb or Mn or Cm atom, are from rougher runs with fewer k-points, on the structure relaxed from parallel spins. With the two compared states relaxed and with the full k-points, this state lies 8.4 meV per Yb or Mn or Cm atom below the state that parallel spins led to. Some spins of a parallel start turned over by themselves, so there is no relaxed parallel state to compare with. The list leaves out further states, from +2.1 up.", "The electrons with a U may settle in several states, and this is the lowest that a search found in this cell.", "It is a half-metal, with its gap in the majority spin.", "Its bands and formation energy have no values with spin–orbit coupling, since the run with it ended with other moments than the run without, which may or may not be the coupling's doing.", "The sizes of their spin moments in μB with the coupling, and in brackets without it, are: Yb 0.71 (0.78), Mn 3.33 (3.33), Cm 6.19 (6.37), net 3.93 (6.00) per formula unit.", "The crystal comes out as a metal with its U, which suits insulators: a U favours moments, and an order of charges or orbitals that would open a gap can be missed."]}}